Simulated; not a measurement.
{"title": "Selective deposition: a molecule's loss from a full layer of BuPO₃H₂ [butylphosphonic acid] on bare cubic TaN(100), distorted, by H₂ [hydrogen]", "notation": "A star marks what is bound to the surface. Where an atom or a bond is called the face's, it may be the layer's.", "scope": "Only a few sorts of loss were searched, and “the by-product” is whatever leaves the layer. The co-reactant has to react within the layer. Any that splits elsewhere on the metal and diffuses in is left out. No other isomer of what leaves was searched.", "series": [{"series": "Selective deposition: a molecule's loss from a layer of BuPO₃H₂ [butylphosphonic acid] on each surface, by H₂ [hydrogen]", "what_changes": "the surface"}, {"series": "Selective deposition: a molecule's loss from a layer of each inhibitor on bare cubic TaN(100), distorted, by H₂ [hydrogen]", "what_changes": "the inhibitor"}, {"series": "Selective deposition: a molecule's loss from a layer of BuPO₃H₂ [butylphosphonic acid] on bare cubic TaN(100), distorted, by each co-reactant", "what_changes": "the co-reactant"}], "method": {"slab": "The slab was cut from the bulk crystal, with 3 atomic layers. The lowest is held at the bulk's places. The best arrangements from annealing with the learned potential PET-MAD-S were at most 0.01 eV lower in DFT. It carries a layer of PC₄H₁₀O₃ from BuPO₃H₂, held by O–Ta bonds (BuPO₃H₂ → PC₄H₁₀O₃* + ½ H₂), with 8 in the cell, or 5.2 per nm². Learned potentials proposed that packing, and it's full by our own criterion. For each sort of loss up to three molecules were tried, from the half that the potential finds better held (or the nearest pairs, for a disulfide), and the easiest is given. A weaker one may go sooner, and the last ones later. For this record DFT relaxed all but the 32 held atoms of the slab's 240 (Ta₄₈P₈C₃₂H₈₀N₄₈O₂₄), in a periodic cell of 12.41 by 12.41 Å at 90° (1.54 nm²) that is 30 Å high.", "dft": "Plane-wave PAW DFT, with a cutoff of 540 eV (around which the plane waves fade out), a 3×3 mesh of k-points centred on Γ, Gaussian smearing of 0.2 eV and a dipole correction. Each gas is one molecule in a box, at the same cutoff. Structures were converged on r²SCAN+rVV10's own forces, to 0.03 eV/Å unless a doubt says otherwise, by our optimiser, in which a learned potential only chooses the next point. Each energy is then a single point with a search for lower electronic states, magnetic ones included. The values in optB88-vdW, rev-vdW-DF2 and RPBE are such single points on r²SCAN+rVV10's structures, and not those methods' own minima or saddles. RPBE has no dispersion term, so can put a state that dispersion binds, as it does a large adsorbed molecule, far too high.", "search_for_poses": "The bound state is the lowest unreacted one that the searches for reactions met, so only places near the reacting sites were tried.", "search_for_reactions": "The sorts of reaction were chosen by rule, from the molecule's groups and the face's sites. Each was searched with the potential PET-MAD (PET-MAD-S 1.6, learned from r²SCAN without spin), with D3(BJ) added, from many docked starts at a few sites of each kind, by climbing from half-made bonds and by driving them. It would flatten this face, so its forces on the face's atoms were shifted to vanish at DFT's structure. DFT followed the likeliest paths of the likeliest sorts, going by their tops and by how firmly their products are held. A product is its own path's, where one was joined, and a lower one may lie at another site. No barrier was searched for between the gas, the bound state and a path's own start. A lower path, or another reaction altogether, may exist.", "warnings": "The optimiser's points go through the program's interface for dynamics, which can warn of a trajectory's energy whenever the search jumps to an unrelated structure. A real change of electronic state at a given structure shows against its single point, and is then listed as a doubt.", "states": "All of these are r²SCAN+rVV10's, unless a key names another method. An atom's number is its place in the cell, and a bonded neighbour is any atom within about 1.3 times the sum of the covalent radii, which at a saddle can be a mere contact. An imaginary wavenumber is from DFT's curvature along a direction that the optimiser's model gave, so its size is a lower limit. Atoms' moments are Hirshfeld's. The dipole is the whole cell's, and is positive where its positive end is on top. Lists of vibrations hold the other atoms still, and so can give a smaller imaginary one. Positions are those of the molecule and the atoms that hold it, with the vacuum along +z."}, "known_errors": ["This method's transition states missed our check against measurements: r²SCAN+rVV10 put 18 of 19, mostly of small molecules on silicon and metals, lower against the gas than experiments do, and was off by 0.38 eV on average (76% of their mean size, or 3.7 decades in a rate at 250 °C), and rev-vdW-DF2 by 0.30 eV (59%). A second check judged r²SCAN+rVV10's mean errors by pass marks that we fixed beforehand. Its measurements are mostly of small molecules, and its desorptions mostly of weakly bound ones, near 200 K. The 55 free-energy barriers to desorption from metals were 22% off, mostly too high, which passes, but is no better than guessing one value for all (rev-vdW-DF2 was 30% off, mostly too low, and misses). Without Au and Ag r²SCAN+rVV10's error is 32%, which would miss. The 31 on bare oxides and graphite were 18% off, which passes (rev-vdW-DF2 was 29% off, and misses). The 20 prefactors of desorption were 1.5 decades off, mostly too high, which only just passes, but is no better than guessing one value for all. The 16 free-energy barriers to a first reaction on metals were 26% off, mostly too low, which misses (rev-vdW-DF2 was 26% off, mostly too low, and misses). The 14 free-energy barriers to a layer's decomposition on metals were 51% off, mostly too high, which misses, and is no better than guessing one value for all (rev-vdW-DF2 was 50% off, and misses). The worst was four times too high, in a perfect layer that left its fragments no free site, and 3 more layers gave no value. The 10 chances that a precursor reacts at a collision were 4.2 decades off, too high in 8, which misses, and is no better than guessing one value for all (rev-vdW-DF2 was 4.0 decades off, too high in 8, and misses). About half of those references are our estimates from the dose that saturates a face, whereas the calculation is for its best site. The 12 chances that H₂ or CH₄ reacts at a collision with a metal were 1.6 decades off, too high in 12, which passes (rev-vdW-DF2 was 1.0 decades off, too high in 10, and passes). The 43 full layers' densities were 27% off, which misses. On metals the outcome was right for 42 of 43 molecules that react on heating, and 18 of 27 that leave whole, which misses. Another 5 of its slowest cases hadn't ended. No rate was checked for a precursor of Mo, Ru or Hf, on a native oxide, or for any precursor on a layer.", "Outside the rates, energies are electronic ones, extrapolated to no smearing, with no zero-point, thermal or entropy terms and no spin–orbit coupling. They hold for this slab and coverage, and the slab's size wasn't varied for this case.", "The layer is one small, perfect patch, and its neighbours' rearranging adds noise to every energy. A molecule beside a gap, a step or an earlier loss may go much sooner. One that has made further bonds to the face or to its neighbours, which this layer leaves out, may go much later.", "These are calculated steps on ideal slabs, and no forecast of whether or where a film grows, even where the methods agree. A rule that we built on such steps called 22 of 50 published cases of selective deposition rightly (44%), where always saying “no selectivity” gets 25.", "The TaN(100) slab isn't in its lowest form. The values here count from the slab as it was prepared, unless they say otherwise. We didn't test whether a state has taken a lower form.", "Our TaN(100) has only three planes, which may be too few. "], "doubts": ["Real cubic TaN has vacancies. This perfect, thin slab distorts, which lifts one top N in four and lowers the energy by about 0.17 eV for each top Ta. That pattern is this cell's, not a measured one, and an adsorbate can change it."], "reactions": [{"sort": "the group's replacement by the co-reactant", "equation": "C₄H₁₀O₃P* + H₂ → BuPO₃H₂ + H*", "outcome": "DFT's search first gave no path. All the structures that it had calculated, on any proposed path, were then linked to their near neighbours. The top that is given is the highest structure on the lowest such chain from the whole molecule to a product of this sort, perhaps at another site. That product lies at about +1.3 eV in r²SCAN+rVV10, and the one given on the surface is another form, the way to which wasn't searched for. The products apart are the first search's, at the same site. Any doubts or notes on a saddle or a path are the first search's.", "doubts": ["Its top is the highest structure on the lowest way through all that DFT's search calculated, and may be no true saddle.", "Some of these results are doubtful; see the notes after them."], "reference": "Its energies count from another form of the surface, 0.03 eV below the prepared one in r²SCAN+rVV10.", "values": [{"quantity": "energy of the approximate top, from the reactants apart", "eV": {"r²SCAN+rVV10": 1.57, "optB88-vdW": 1.53, "rev-vdW-DF2": 1.52, "RPBE": 1.87}, "agreement": "The slab's 3 methods with dispersion agree on the sign, and span 0.05 eV, or 3% of r²SCAN+rVV10's value. RPBE, without dispersion, has the same sign as r²SCAN+rVV10."}, {"quantity": "reaction energy with all the products on the surface, from the reactants apart", "eV": {"r²SCAN+rVV10": 1.09, "optB88-vdW": 1.16, "rev-vdW-DF2": 1.14, "RPBE": 1.23}, "agreement": "The slab's 3 methods with dispersion agree on the sign, and span 0.07 eV, or 6% of r²SCAN+rVV10's value. RPBE, without dispersion, has the same sign as r²SCAN+rVV10."}, {"quantity": "reaction energy with the by-product in the gas, from the reactants apart", "eV": {"r²SCAN+rVV10": 3.58, "optB88-vdW": 3.57, "rev-vdW-DF2": 3.21, "RPBE": 0.71}, "agreement": "The slab's 3 methods with dispersion agree on the sign, and span 0.37 eV, or 10% of r²SCAN+rVV10's value. RPBE, without dispersion, has the same sign as r²SCAN+rVV10."}, {"quantity": "desorption energy of the by-product, which includes the surface's relaxation afterwards, with no barrier searched for", "eV": {"r²SCAN+rVV10": 2.49, "optB88-vdW": 2.41, "rev-vdW-DF2": 2.07, "RPBE": -0.52}, "agreement": "The slab's 3 methods with dispersion agree on the sign, and span 0.42 eV, or 17% of r²SCAN+rVV10's value. RPBE, without dispersion, has the opposite sign to r²SCAN+rVV10."}], "notes": ["In optB88-vdW the atoms' moments differ much from r²SCAN+rVV10's in the surface after the step.", "In rev-vdW-DF2 the atoms' moments differ much from r²SCAN+rVV10's in the surface after the step."], "states": [{"state": "the approximate top", "lengths_Å": {"H242–O120": 1.82, "H241–H242": 0.76, "H241–Ta79": 2.38, "O120–Ta79": 2.92, "O121–Ta75": 2.13}, "bonded_neighbours_Å": {"Ta75": "O121 2.13, N90 2.16, N91 2.18, N87 2.22, N59 2.24, N86 2.25", "Ta79": "N90 2.14, N63 2.17, N94 2.18, N91 2.21, N95 2.28", "O120": "P119 1.49", "O121": "P119 1.56, Ta75 2.13", "H241": "H242 0.76", "H242": "H241 0.76"}, "bader_charges_e": {"Ta75": 2.12, "Ta79": 2.02, "O120": -1.53, "O121": -1.5, "H241": -0.06, "H242": 0.05}, "work_function_eV": 2.58, "dipole_e_Å": 0.7}, {"state": "the surface after the step", "is": "a minimum", "lengths_Å": {"H241–Ta79": 1.77}, "bonded_neighbours_Å": {"Ta75": "N59 2.09, N90 2.13, N91 2.18, N86 2.19, N87 2.21", "Ta79": "H241 1.77, N90 2.13, N94 2.19, N91 2.20, N95 2.24, N63 2.34", "H241": "Ta79 1.77"}, "bader_charges_e": {"Ta75": 1.95, "Ta79": 2.06, "H241": -0.45}, "moments_muB": {"cell": 0.46, "Ta75": 0.1, "Ta79": 0.01, "H241": 0.0}, "work_function_eV": 2.6, "dipole_e_Å": 0.7}, {"state": "the products together on the surface", "bonded_neighbours_Å": {"Ta75": "N90 2.13, N91 2.18, N59 2.24, N87 2.24, N86 2.25, O121 2.21", "Ta79": "H241 1.80, N94 2.17, N90 2.17, N95 2.20, N91 2.24, N63 2.26", "O120": "H242 0.99, P119 1.56", "O121": "P119 1.53, Ta75 2.21", "H241": "Ta79 1.80", "H242": "O120 0.99"}, "bader_charges_e": {"Ta75": 2.1, "Ta79": 2.01, "O120": -1.47, "O121": -1.53, "H241": -0.5, "H242": 0.68}, "work_function_eV": 2.38, "dipole_e_Å": 0.85}], "vibrations_at_its_top": {"method": "r²SCAN+rVV10, harmonic, with imaginary wavenumbers written as negative", "moving_atoms": "H6NO", "zero_point_energy_less_the_reactants_eV": 0.16, "wavenumbers_per_cm": [4128, 2970, 2950, 2939, 2932, 1414, 1214, 1159, 1157, 1138, 1109, 1089, 977, 901, 738, 658, 616, 548, 518, 478, 438, 330, 328, -131]}, "positions_Å": {"the approximate top": "N59 10.87 11.03 8.11; N63 13.98 10.65 8.11; Ta75 10.97 10.81 10.34; Ta79 13.90 10.85 10.27; N86 9.31 9.28 10.33; N87 9.38 12.36 10.39; N90 12.48 9.28 10.54; N91 12.40 12.44 10.53; N94 15.51 9.37 10.35; N95 15.53 12.45 10.26; C115 12.93 11.16 18.72; C116 12.07 10.58 17.61; C117 12.48 11.06 16.22; C118 11.57 10.49 15.13; P119 12.13 10.93 13.48; O120 13.29 10.13 13.03; O121 10.94 10.86 12.47; O122 12.48 12.46 13.74; H123 13.97 10.87 18.60; H124 12.89 12.26 18.71; H125 12.60 10.83 19.70; H126 11.01 10.84 17.78; H127 12.11 9.49 17.65; H128 12.44 12.15 16.19; H129 13.52 10.78 16.03; H130 11.54 9.40 15.17; H131 10.54 10.84 15.27; H132 12.96 12.94 13.04; H241 14.82 11.96 12.17; H242 14.53 11.38 12.56", "the surface after the step": "N59 10.82 10.99 8.11; N63 13.98 10.67 8.03; Ta75 10.94 10.78 10.19; Ta79 13.90 10.86 10.36; N86 9.32 9.31 10.32; N87 9.38 12.34 10.37; N90 12.44 9.33 10.62; N91 12.35 12.41 10.52; N94 15.51 9.37 10.33; N95 15.49 12.44 10.32; H241 13.94 10.95 12.12"}, "notes_on_the_results": {"doubts": ["The single point of the surface after the step has a force of 0.29 eV/Å, where the run that made its structure had 0.03. That run had no spin, and the single point has moments."]}}], "rates": {"about": "Rates are by transition-state theory, from each named method's energies on r²SCAN+rVV10's structures, with a value for each temperature. The spread is the range of the methods' logarithms. rev-vdW-DF2 and optB88-vdW are close kin, so their agreement shows little. Gases are ideal, with their translation, rigid rotation, symmetry number and spin. Calculated vibrations are r²SCAN+rVV10's harmonic ones, of the whole molecule and of the surface's light atoms that it engages. A small imaginary one counts as real, and any under 50 cm⁻¹ is raised to that. Every site is taken to cover 0.2 nm², to match the calculated one, to ignore its neighbours and to trap each molecule that strikes it while it's empty. Desorption follows from that by detailed balance. “At once” marks a constant over kT/h, about 10¹³ s⁻¹, where this theory fails and no spread is given. A reaction's rate is how fast an unreacted site is converted for good, if that were its only reaction. A layer's group that leaves as a molecule counts as lost only once it's in the gas. The rate includes the wait for a molecule, so it can't exceed the collisions, and methods that all reach that limit may still differ on the barrier. Tunnelling, other conformers and a weakly bound molecule's free gliding are left out, so the spread isn't the whole error. These are single steps on an ideal face, and not rates of growth.", "celsius": [150, 250, 350, 450], "gas_pressure_Pa": 10, "log10_collisions_with_a_site_per_second": [5.3, 5.2, 5.2, 5.1], "reactions": [{"equation": "C₄H₁₀O₃P* + H₂ → BuPO₃H₂ + H*", "note": "An approximate top stands in for its transition state, so its rate is rough.", "vibrations": "calculated", "log10_reverse_rate_constant_per_second": {"r²SCAN+rVV10": [6.9, 8.0, 8.8, 9.3], "rev-vdW-DF2": [8.1, 9.0, 9.6, 10.1], "optB88-vdW": [8.2, 9.1, 9.7, 10.1], "spread": [1.3, 1.1, 0.9, 0.8]}, "desorption_of_its_by_product": {"log10_prefactor_per_second_at_250_C": 20.7, "arrhenius_activation_energy_eV_at_250_C": {"r²SCAN+rVV10": 2.43, "rev-vdW-DF2": 2.01, "optB88-vdW": 2.35}, "log10_rate_constant_per_second": {"r²SCAN+rVV10": [-8.3, -2.8, 1.0, 3.7], "rev-vdW-DF2": [-3.3, 1.3, 4.4, 6.6], "optB88-vdW": [-7.3, -2.0, 1.6, 4.3], "spread": [5.0, 4.1, 3.4, 2.9]}}, "log10_chance_that_a_colliding_molecule_reacts_before_it_leaves": {"r²SCAN+rVV10": [-37.7, -29.4, -23.8, -19.7], "rev-vdW-DF2": [-33.3, -25.8, -20.8, -17.1], "optB88-vdW": [-37.6, -29.3, -23.7, -19.7], "spread": [4.4, 3.6, 3.0, 2.6]}, "log10_rate_per_site_per_second": {"r²SCAN+rVV10": [-32.5, -24.2, -18.6, -14.6], "rev-vdW-DF2": [-28.0, -20.6, -15.6, -12.0], "optB88-vdW": [-32.3, -24.1, -18.5, -14.5], "spread": [4.5, 3.6, 3.0, 2.6]}}]}, "notes_on_the_results": {"doubts": ["No bound state of the whole molecule was found."]}, "run_times": ["r²SCAN+rVV10 relaxation, with the learned potential PET-MAD choosing the steps, 10 runs (223 to 242 atoms): 745 to 6,422 s each on 32 vCPUs (AMD EPYC, Intel Xeon).", "r²SCAN+rVV10 single point, with a search for lower electronic states, 11 runs (223 to 242 atoms): 2,286 to 7,378 s each on 32 vCPUs (AMD EPYC, Intel Xeon).", "r²SCAN+rVV10 relaxation of a molecule in the DFT code, with the learned potential PET-MAD choosing the steps, 2 runs (2 to 19 atoms): 13 to 93 s each on 8 vCPUs (AMD EPYC, Intel Xeon).", "r²SCAN+rVV10 single point of a molecule in the DFT code, with a search for lower electronic states, 2 runs (2 to 19 atoms): 18 to 120 s each on 8 vCPUs (AMD EPYC, Intel Xeon).", "search for the step's paths with the learned potential PET-MAD and D3(BJ) (242 atoms): 5,060 s on 32 vCPUs (Intel Xeon).", "r²SCAN+rVV10 search for saddles and their ends in the DFT code, with the learned potential PET-MAD choosing the steps (242 atoms): 54,120 s on 32 vCPUs (Intel Xeon).", "search for the lowest product with the learned potential PET-MAD and D3(BJ) (242 atoms): 722 s on 32 vCPUs (Intel Xeon).", "r²SCAN+rVV10 search near a path's top in the DFT code, with the learned potential PET-MAD choosing the steps (242 atoms): 1,673 s on 32 vCPUs (AMD EPYC).", "rev-vdW-DF2 single point, with a search for lower electronic states, 6 runs (223 to 242 atoms): 658 to 2,654 s each on 32 vCPUs (AMD EPYC, Intel Xeon).", "optB88-vdW single point, with a search for lower electronic states, 6 runs (223 to 242 atoms): 696 to 1,184 s each on 32 vCPUs (AMD EPYC, Intel Xeon).", "RPBE single point, with a search for lower electronic states, 6 runs (223 to 242 atoms): 758 to 2,979 s each on 32 vCPUs (AMD EPYC, Intel Xeon).", "anneals by molecular dynamics, and relaxations with a learned potential, and not DFT (223 atoms): 22 s on one shared H100.", "rev-vdW-DF2 single point of a molecule in the DFT code, with a search for lower electronic states, 2 runs (2 to 19 atoms): 10 to 48 s each on 8 vCPUs (AMD EPYC).", "optB88-vdW single point of a molecule in the DFT code, with a search for lower electronic states, 2 runs (2 to 19 atoms): 10 to 51 s each on 8 vCPUs (AMD EPYC).", "RPBE single point of a molecule in the DFT code, with a search for lower electronic states, 2 runs (2 to 19 atoms): 6 to 28 s each on 8 vCPUs (AMD EPYC).", "r²SCAN+rVV10 force constants by finite differences in the DFT code, 13 runs (223 to 242 atoms): 757 to 17,008 s each on 32 vCPUs (AMD EPYC, Intel Xeon).", "r²SCAN+rVV10 force constants by finite differences in the DFT code, 2 runs (2 to 19 atoms): 25 to 602 s each on 8 vCPUs (AMD EPYC)."]}